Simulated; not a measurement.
{"formula": "HgCrO4", "space_group": "P2_1/c", "property": "band gap under pressure", "method": {"name": "r²SCAN, from cells of slightly less and more volume with the shape and atoms relaxed, at 0 K", "program": "dft", "known_error": "In our tests of r²SCAN on nine mostly stiff crystals without moments, the gap's dE/d ln V was on average 1.0 eV from the measured one and its dE/dP 7 meV per GPa, though a soft crystal's error per GPa can be many times that."}, "notes": ["The slopes leave out spin–orbit coupling, which can change them.", "The remaining notes are on the crystal's structure and ground state.", "The gap in r²SCAN is typically 20 to 30% too narrow, by our tests."], "structure": {"cell": {"a": 5.502, "b": 8.553, "c": 8.868, "beta": 123.84}, "sites": [["Hg", "4e", 0.0898, 0.0376, 0.3372], ["Cr", "4e", 0.386, 0.6885, 0.6628], ["O", "4e", 0.1991, 0.6417, 0.1083], ["O", "4e", 0.2294, 0.5723, 0.4929], ["O", "4e", 0.2819, 0.2212, 0.7782], ["O", "4e", 0.4003, 0.6089, 0.841]], "relaxed_in": "r²SCAN", "starting_structure": "a calculated one from the Materials Project"}, "values": {"gap_slope_with_pressure_meV_per_GPa": -147, "gap_slope_with_log_volume_eV": 3.99, "least_direct_gap_slope_with_log_volume_eV": 3.98, "hydrostatic_bulk_modulus_GPa": 27.2}, "ground_state": {"method": "r²SCAN", "program": "dft", "energy_above_hull_meV_per_atom": 0, "band_gap_eV": 2.01, "band_gap_with_spin_orbit_eV": 1.95, "magnetic_order": "none"}, "notes_on_the_results": {"notes": ["With 2% less and more volume (steps of 0.02 in ln V), and the shape and atoms relaxed, the pressure changes by +0.58 and −0.51 GPa, which is a bulk modulus of 27.2 GPa. Each 1% of volume changes a by 0.11%, b by 0.42% and c by 0.28%, and the angles too.", "The r²SCAN gap changes by −80 meV when squeezed and by +80 meV when stretched, so dE/d ln V is 3.99 eV and dE/dP is −146.6 meV per GPa.", "The gap stays direct, so the least direct gap has nearly the same slope."]}, "run_times": {"this_property": ["r²SCAN relaxation in a fixed cell, 7 runs (24 atoms, 120 k-points): from 16 s (1 step) to 78 s (6 steps) on 16 vCPUs (Intel Xeon), summing to 5.1 min.", "r²SCAN single point with band energies, 3 runs (24 atoms): from 17 s to 18 s (both of those: 36 k-points, bands at 54 k-points) on 16 vCPUs (Intel Xeon), summing to 52 s.", "Together these used 95 vCPU-minutes."]}}